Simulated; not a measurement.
{"formula": "La2ScSnO", "space_group": "P4/mmm", "property": "Mössbauer parameters", "of": {"nucleus": "119Sn"}, "method": {"name": "r²SCAN", "program": "dft", "known_error": "In our tests its isomer shifts missed 27 measured ones by 0.12 mm/s on average, and its splittings were typically a quarter off, and too large for tin(II)."}, "notes": ["The parameters are for atoms at rest. Velocities are for the γ ray of 23.87 keV. The splitting has the sign of eQVzz, for the excited level's tabulated quadrupole moment Q of −132 mb (Stone, IAEA, INDC(NDS)-0833, 2021).", "The hyperfine field rests on the calculated magnetic order, leaves out its orbital and dipolar parts, and isn't given as a value. At Sb in Pd₂MnSb it was 15% too large (Phys. Rev. C 13, OSTI 7362589).", "The isomer shift is against CaSnO₃ or SnO₂, from the density at the nucleus by a straight line that is fitted to the measured shifts of 27 sites. How well it ranks similar crystals hasn't been tested.", "Spin–orbit coupling is left out, which can move the gradients at and beside Sn. In our tests it moved some heavy elements' by next to nothing, and Bi's in Bi₂Se₃ by over half.", "The gradients are those of the magnetic state, whose order, uneven filling of the orbitals or slight distortion can give a site a gradient or an asymmetry that the structure's symmetry forbids."], "caution": "The crystal's structure or ground state is in some doubt; see the notes after the results.", "values": {"sites": {"Sn": {"isomer_shift_mm_per_s": 1.84, "quadrupole_splitting_mm_per_s": 0.81, "Vzz_1e21_V_per_m2": -9.72, "asymmetry": 0, "Vzz_axis": "along c", "contact_hyperfine_field_T": null}}}, "structure": {"cell": {"a": 5.216, "c": 4.341}, "sites": [["La", "2e", 0, 0.5, 0.5], ["Sc", "1a", 0, 0, 0], ["Sn", "1c", 0.5, 0.5, 0], ["O", "1b", 0, 0, 0.5]], "relaxed_in": "r²SCAN", "starting_structure": "a calculated one from the Alexandria database"}, "ground_state": {"method": "r²SCAN", "program": "dft", "energy_above_hull_meV_per_atom": 107, "magnetic_order": "antiferromagnetic"}, "notes_on_the_results": {"notes": ["At Sn the calculation gives a contact hyperfine field of zero.", "By Löwdin's projections, Sn's valence shell holds 1.36 s and 3.05 p electrons, of which the p orbital along the axis of Vzz holds 1.03 electrons, and the two across it 1.01 each on average. These counts move charge from anions to cations, so they compare only between sites with like neighbours, and to about 0.03 electron. In our tests an imbalance of under 0.2 electron followed the gradient poorly. In a few test crystals an s electron was worth about +3.6 mm/s of shift, and a p electron −0.4.", "The remaining notes are on the crystal's structure and ground state.", "Only some starts reach its moments, and DFT often gives such a metal moments that the real one lacks, so this one's may not be real."]}, "run_times": {"this_property": ["r²SCAN single point with electric field gradients, 2 runs (10 atoms, spin-polarised): 32 s (864 k-points) and 45 s (12×12×12 k-mesh) on 16 vCPUs (Intel Xeon).", "r²SCAN single point, 2 runs (10 atoms, 384 k-points, spin-polarised): 11 to 16 s each on 16 vCPUs.", "Together these used 28 vCPU-minutes."]}}